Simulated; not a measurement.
{"formula": "ZnCoGe2O6", "space_group": "P2_1/c", "property": "altermagnetism and spin splitting", "method": {"name": "r²SCAN+U (U = 2.3 eV on Co)", "program": "dft", "known_error": "Its classing of a given order agreed with a second analysis for all 137 antiferromagnets in our tests, so it is as sure as the calculated order and structure."}, "notes": ["The remaining notes are on the crystal's structure and ground state.", "In our tests on oxides, the gap in r²SCAN with a U missed measured ones by 0.5 eV on average, and was about as often too wide as too narrow.", "r²SCAN+U can choose the wrong magnetic order, or give one to a crystal that really has none."], "values": {"is_altermagnet": false, "largest_spin_moment_within_a_sphere_μB": 2.62, "best_other_order_less_best_altermagnet_meV_per_magnetic_atom": -2.3}, "structure": {"cell": {"a": 9.644, "b": 9.111, "c": 5.408, "beta": 102.67}, "sites": [["Zn", "4e", 0.2441, 0.0005, 0.4567], ["Co", "4e", 0.2468, 0.1549, 0.9632], ["Ge", "4e", 0.059, 0.6634, 0.3231], ["Ge", "4e", 0.4535, 0.6584, 0.7525], ["O", "4e", 0.1123, 0.6826, 0.6599], ["O", "4e", 0.1274, 0.1643, 0.246], ["O", "4e", 0.141, 0.5108, 0.2314], ["O", "4e", 0.3618, 0.1656, 0.6828], ["O", "4e", 0.3745, 0.0126, 0.2136], ["O", "4e", 0.3802, 0.7169, 0.0101]], "relaxed_in": "r²SCAN+U (U = 2.3 eV on Co)", "starting_structure": "a calculated one from the Materials Project"}, "ground_state": {"method": "r²SCAN+U", "program": "dft", "energy_above_hull_meV_per_atom": 42, "magnetic_order": "antiferromagnetic"}, "notes_on_the_results": {"notes": ["In the calculated order, spins are parallel out to 5.41 Å, and opposed in all of the Co–Co pairs at 5.58 Å and in all at 5.62 Å. The real crystal's pattern can be another.", "It isn't an altermagnet, since an inversion takes one spin's atoms to the other's, which makes the two spins' bands the same at every k-point. Of the orders that were searched, the best altermagnet lies 2.3 meV per Co higher. That compares the best order of each sort on the structure and k-points of the search's rougher runs, and so leaves out what each gains by relaxing."]}}